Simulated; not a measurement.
{"formula": "Sc4Co2IrCu", "space_group": "R-3m", "property": "electric field gradients and quadrupole couplings", "method": {"name": "r²SCAN", "program": "dft", "known_error": "These runs use the DFT code's usual PAW data, as the ground state did."}, "notes": ["The gradients are for atoms at rest. Vzz is the tensor's principal value of largest size. A coupling is the size of eQVzz/h, for the isotope's tabulated quadrupole moment Q (Stone, IAEA, INDC(NDS)-0833, 2021). A site's number counts its element's sites in the structure's order.", "Spin–orbit coupling is left out, which can move the gradients at and beside Ir. In our tests it moved some heavy elements' by next to nothing, and Bi's in Bi₂Se₃ by over half.", "The gradients are those of the magnetic state, whose order, uneven filling of the orbitals or slight distortion can give a site a gradient or an asymmetry that the structure's symmetry forbids. Where it makes a site's atoms differ, the largest is given. An NQR line leaves out the hyperfine field of that order, which would split it.", "The remaining notes are on the crystal's structure and ground state.", "r²SCAN puts the magnetic metals Cr, Fe and Co too low in energy beside many of their compounds, so one that has been made can seem unstable, most of all where that element is among its competing phases.", "r²SCAN can give a metal moments that are too large, or that the real one lacks, and can choose the wrong order."], "caution": "Some of these results are doubtful; see the notes after them.", "structure": {"cell": {"a": 4.521, "c": 22.203}, "sites": [["Sc", "6c", 0, 0, 0.1233], ["Sc", "6c", 0, 0, 0.3737], ["Co", "6c", 0, 0, 0.25], ["Ir", "3a", 0, 0, 0], ["Cu", "3b", 0, 0, 0.5]], "relaxed_in": "r²SCAN", "starting_structure": "a calculated one from the Alexandria database"}, "values": {"sites": {"Sc1": {"Vzz_1e21_V_per_m2": -1.73, "asymmetry": 0.11, "isotope": "45Sc", "quadrupole_coupling_size_MHz": 9.2, "highest_NQR_line_MHz": 1.97}, "Sc2": {"Vzz_1e21_V_per_m2": 1.39, "asymmetry": 0.14, "isotope": "45Sc", "quadrupole_coupling_size_MHz": 7.38, "highest_NQR_line_MHz": 1.58}, "Co": {"Vzz_1e21_V_per_m2": -0.8, "asymmetry": 0.25, "isotope": "59Co", "quadrupole_coupling_size_MHz": 8.15, "highest_NQR_line_MHz": 1.74}, "Ir": {"Vzz_1e21_V_per_m2": 2.36, "asymmetry": 0.89, "Vzz_axis": "at 24° to its shortest bond (to Sc)", "isotope": "191Ir", "quadrupole_coupling_size_MHz": 46.6, "highest_NQR_line_MHz": 26.2}, "Cu": {"Vzz_1e21_V_per_m2": -0.83, "asymmetry": 0.28, "isotope": "63Cu", "quadrupole_coupling_size_MHz": 4.44, "highest_NQR_line_MHz": 2.25}}}, "ground_state": {"method": "r²SCAN", "program": "dft", "energy_above_hull_meV_per_atom": 21, "magnetic_order": "antiferromagnetic"}, "notes_on_the_results": {"notes": ["At Ir, a coarser mesh of k-points changes the gradient by 11%.", "By Löwdin's projections in the DFT code, Ir's d orbitals hold 8.14 electrons, and dxy + dx²−y² − (dxz + dyz)/2 − dz² is +0.02, with z along the axis of Vzz. These counts move charge from anions to cations, so they compare only between sites with like neighbours, and to about 0.03 electron. A positive imbalance makes Vzz more positive, but uneven p orbitals, which aren't counted, often outweigh it.", "The gradient at Ir is less sure than the known error says.", "At Sc1, Sc2, Co and Cu, a coarser mesh of k-points may change the gradient by up to a quarter, or by 0.04 × 10²¹ V/m² where it is small.", "Where the asymmetry is near 1, Vzz's sign and axis say little."]}, "run_times": {"this_property": ["r²SCAN single point with electric field gradients (16 atoms, 686 k-points, spin-polarised): 1.9 min on 16 vCPUs (Intel Xeon).", "r²SCAN single point with electric field gradients on a coarser k-mesh as a check (16 atoms, 336 k-points, spin-polarised): 65 s on 16 vCPUs (Intel Xeon).", "r²SCAN single point (16 atoms, 336 k-points, spin-polarised): 65 s on 16 vCPUs (AMD EPYC).", "Together these used 66 vCPU-minutes."]}}